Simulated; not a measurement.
{"step": "AlBrI3* → AlI3* + Br*", "face": "Al₃Ti(110)", "about": "Part of a network of reactions for the thermal atomic layer deposition of Al3Ti on itself. The slab was cut from the crystal at rev-vdW-DF2's lattice (a = 3.833, c = 8.610 Å), and is 8.1 Å thick, with its lowest 57% of atoms held and Al outermost. In rev-vdW-DF2 it had the lowest surface energy of 23 endings of 9 low-index faces that aren't polar, each in its smallest cell, at chemical potentials midway between those of the film's equilibria with its two neighbouring solids. In rev-vdW-DF2's tests of this slab with Cl, CO and an adatom, a finer k-mesh than the energies' moved an energy of adsorption by up to 0.03 eV (1.9%), a wider cell (where the site was the same) by 0.007 eV (0.5%), and more held layers by 0.07 eV (4.5%), where the percentages are of those energies' mean size.", "method": "Plane-wave PAW DFT in our DFT code. rev-vdW-DF2 made the structures and vibrations, from starts that learned potentials proposed, and r²SCAN+rVV10, optB88-vdW and RPBE are single points on those structures. optB88-vdW is close kin to rev-vdW-DF2, so their agreement shows little, and RPBE has no dispersion, so it binds large fragments too weakly. A star marks what is adsorbed. Each fragment is alone in its cell on a clean face, where a film that grows is crowded and rough. Energies are electronic, with no zero-point energy unless they say so. The slab is Al66Ti18, with its lowest 48 atoms held, in a cell of 1.40 nm² by 27.5 Å, with a dipole correction. Its k-mesh is 2×2 shifted for structures and 3×3 shifted for energies, which are extrapolated from a Gaussian smearing of 0.2 eV. Each energy had a search for lower electronic states. rev-vdW-DF2's also tested for a magnet, and the other methods have spin only where it found one. Wavenumbers are with the slab held still, so by the reduced mass the stretch of a bond to one of its atoms is too low, by up to about half where that atom is much the lighter. Reactants and products are each at their lowest found, and apart, from runs that aren't among those timed here. For a metal complex that any cycle doses, a whole silane, H2, O2, O3 and N2O, that is only among the forms in which it lands from the gas. Atoms count as bonded within 1.22 times the sum of their covalent radii plus 0.1 Å, and hollows of different stacking aren't told apart.", "search": "The learned potential PET-MAD began 36 scans and 80 guesses with the bonds half made, and refined the lowest, which it also tried at 24 other places. Another learned potential climbed from 32 copies of the lowest tops. DFT tried 4 of the lowest paths, and a lower one may exist. Moves between sites and conformers are taken to be faster than the step. One calculator jumped between all these structures, which is the likely cause of any warning on its trajectory's energy.", "known_errors": ["Against 15 barriers of small molecules on Ru, Rh, Ir and NiAl, derived from measurements (three are those of functionals that match molecular beams, one of them RPBE), the mean absolute error was 0.41 eV (46% of the mean size) in rev-vdW-DF2, 0.50 (55%) in r²SCAN+rVV10, 0.35 (39%) in optB88-vdW and 0.16 (18%) in RPBE. On average rev-vdW-DF2 put the 7 from the gas 0.56 eV (77%) too low, the 5 splittings on the surface 0.29 eV (31%) too low and the 3 recombinations 0.28 eV (22%) too high. In rev-vdW-DF2, 29 differences between them of over 0.2 eV (0.87 on average) were 58% off, and 86% had the right sign. So rev-vdW-DF2 missed our pass mark (0.2 eV and 25%, with differences under 50% off and 85% right in sign). RPBE met it. Trends between faces are barely tested. No measured case had a halogen, a precursor or a large ligand, or was on Mo or a silicide.", "In all 26 whole reactions that were checked against tabulated enthalpies (of metal halides, carbonyls and RuO₄), all four methods put the way from the gaseous precursor to the film too far uphill, by a mean 1.6 to 1.9 eV a molecule (47% to 57% of the mean size). Their spread doesn't show this error, and how it's shared among the steps is unknown.", "A random 162 steps were searched again on PET-MAD alone, about three times as hard and from another seed. In rev-vdW-DF2 its top was over 0.1 eV lower (about 14% of a typical barrier) in 24, and that much higher in 11. Only 10 of the lower ones were converged saddles that lead to the products, and those were at most 0.5 eV lower.", "As a test of the program alone, VASP made r²SCAN+rVV10 single points on the same structures for 1099 steps of smaller fragments without spin. Its barriers differed from our DFT code's by a mean 0.004 eV (0.6% of their mean size), and by at most 0.03."], "outcome": "The top is a saddle that was converged on DFT's forces, with a negative curvature along its mode. DFT relaxations from its two sides gave the structures before and after it. Those could stop at 0.05 eV/Å, so either may be a shelf and no true minimum.", "top_above_the_reactants_eV": {"rev-vdW-DF2": 0.91, "r²SCAN+rVV10": 0.95, "optB88-vdW": 0.91, "RPBE": 0.84, "range": "0.11 eV, 12% of their mean size (0.04 eV without RPBE)"}, "reaction_energy_eV": {"rev-vdW-DF2": -0.94, "r²SCAN+rVV10": -0.96, "optB88-vdW": -0.78, "RPBE": -0.74, "range": "0.22 eV, 26% of their mean size (0.18 eV without RPBE)", "signs": "agree"}, "rates": {"about": "By transition-state theory, at kT/h over the highest in free energy of the top and the two sides, with no tunnelling, diffusion or count of equivalent paths. Where two fragments meet, a constant is per site, and is to be multiplied by both coverages. The adsorbate's atoms vibrate harmonically on a rigid slab, with imaginary modes and those under 50 cm⁻¹ raised to that, which understates the entropy of what is loosely bound.", "°C": [200, 300, 400], "forward": {"rev-vdW-DF2_zero_point_change_to_the_top_eV": -0.01, "rev-vdW-DF2_prefactor_over_the_top_at_300_°C_per_s": "3.6e+12", "log10_rate_constant_per_s": {"rev-vdW-DF2": [2.9, 4.6, 5.8], "r²SCAN+rVV10": [2.5, 4.3, 5.5], "optB88-vdW": [3.0, 4.7, 5.9], "RPBE": [3.7, 5.2, 6.3], "range": [1.2, 0.9, 0.8], "range_without_RPBE": [0.5, 0.4, 0.4]}}, "backward": {"rev-vdW-DF2_zero_point_change_to_the_top_eV": 0.01, "rev-vdW-DF2_prefactor_over_the_top_at_300_°C_per_s": "2.5e+12", "log10_rate_constant_per_s": {"rev-vdW-DF2": [-7.4, -4.0, -1.5], "r²SCAN+rVV10": [-8.0, -4.5, -2.0], "optB88-vdW": [-5.7, -2.5, -0.3], "RPBE": [-4.5, -1.6, 0.5], "range": [3.5, 2.9, 2.5], "range_without_RPBE": [2.3, 2.0, 1.7]}}}, "in_rev-vdW-DF2": {"apart": {"AlBrI3*": "I to 1 Al (×2)", "AlI3*": "Al to 4 Al and 1 Ti; I to 1 Al (×3)", "Br*": "Br to 2 Al"}, "along_the_path": {"before": {"eV_against_the_top_on_the_structures_mesh": -0.8, "parting_Al1–Br2_Å": 2.38, "bonded": "Br to 1 Al; I to 1 Al"}, "top": {"eV_against_the_top_on_the_structures_mesh": 0.0, "parting_Al1–Br2_Å": 3.92, "bonded": "Br to 2 Al"}, "after": {"eV_against_the_top_on_the_structures_mesh": -0.99, "parting_Al1–Br2_Å": 4.96, "bonded": "Al to 2 Al; Br to 2 Al; I to 1 Al"}}, "at_the_top": {"bonds_to_the_slab_Å": {"Br2–Al(s)": [2.58, 2.58]}, "own_bonds_Å": {"Al1–I3": 2.5, "Al1–I4": 2.48, "Al1–I5": 2.46}, "bader_charge_e": -0.84, "bader_charges_e": {"Al1": 2.02, "Br2": -0.81, "I3": -0.69, "I4": -0.69, "I5": -0.67}, "work_function_eV": {"clean": 4.3, "with_it": 4.35}, "largest_move_of_a_slab_atom_Å": 0.07, "wavenumbers_cm-1": "13i 9 10 21 25 27 37 57 60 65 98 136 150 383 414", "structure_Å": "Al1 0.00 0.00 3.97; Br2 1.22 -3.28 2.20; I3 0.44 2.36 3.27; I4 -2.15 -1.02 3.28; I5 1.54 -1.05 5.57; Al(s) -0.18 -3.31 0.04; Al(s) 2.62 -3.31 0.03"}}, "run_times": ["a search for a fragment's poses with the learned potential PET-MAD (89 atoms): 493 s on 16 vCPUs (Intel Xeon).", "a search for a step's saddles with the learned potential PET-MAD (89 atoms): 3,533 s on 16 vCPUs (Intel Xeon).", "rev-vdW-DF2 search for a saddle and its ends in our DFT code, with the learned potential PET-MAD choosing the steps, 2 runs (89 atoms): 520 to 888 s each on 16 vCPUs (AMD EPYC).", "rev-vdW-DF2 relaxation of a slab in our DFT code (84 atoms): 22 s on 16 vCPUs (AMD EPYC).", "rev-vdW-DF2 single point on a slab in our DFT code, with a search for lower electronic states, 3 runs (84 to 89 atoms): 15 to 353 s each on 16 vCPUs (AMD EPYC).", "r²SCAN+rVV10 single point on a slab in our DFT code, with a search for lower electronic states, 2 runs (84 to 89 atoms): 85 to 116 s each on 16 vCPUs (AMD EPYC).", "optB88-vdW single point on a slab in our DFT code, with a search for lower electronic states, 2 runs (84 to 89 atoms): 29 to 65 s each on 16 vCPUs (AMD EPYC, Intel Xeon).", "RPBE single point on a slab in our DFT code, with a search for lower electronic states, 2 runs (84 to 89 atoms): 21 to 33 s each on 16 vCPUs (AMD EPYC).", "searches for saddles and their ends with a learned potential, and not DFT (89 atoms): 25 s on one shared H100.", "rev-vdW-DF2 force constants of an adsorbate by finite differences in our DFT code (89 atoms): 642 s on 16 vCPUs (AMD EPYC)."]}